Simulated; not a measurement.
{"formula": "Pb2HgI4", "space_group": "R-3m", "property": "refractive index and optical absorption", "method": {"name": "r²SCAN+rVV10 by independent particles, moved to HSE06's gap, without excitons, local fields, phonons or spin–orbit coupling", "program": "dft", "known_error": "In our tests on 54 crystals with direct gaps over 1.2 eV, it missed the refractive index measured below the gap by 3% on average, while Abbe numbers were about a quarter too high, and absorption near the edge was often only half the measured."}, "notes": ["The onsets share the error of HSE06's gap. In our tests on ten halides of Tl or Pb, HSE06 without spin–orbit coupling missed the measured gap by 0.3 eV on average, either way.", "In our tests on five halides of Tl or Pb, HSE06's gap with the coupling was 0.4 to 1.0 eV narrower than the measured one.", "Coordinates of k are in the reciprocal axes of the conventional cell.", "The remaining notes are on the crystal's structure and ground state.", "Without spin–orbit coupling, the gap in r²SCAN+rVV10 of a halide of Tl or Pb is typically about 10% too narrow.", "With spin–orbit coupling a gap in r²SCAN+rVV10 is usually too narrow, so it needn't be nearer the real one than the gap without."], "caution": "Some of these results are doubtful; see the notes after them.", "values": {"refractive_index_at_long_wavelengths": 2.5, "electronic_permittivity": 6.25, "refractive_index_at_589_nm": 2.74, "refractive_index_at_589_nm_by_polarisation": {"across c": 2.73, "along c": 2.77}, "birefringence_at_long_wavelengths": 0.022, "birefringence_at_589_nm": 0.039, "abbe_number": null, "onset_of_direct_absorption_at_1_per_μm_eV": 2.82, "onset_above_band_gap_eV": 0.34, "onset_of_direct_absorption_at_10_per_μm_eV": 3.24, "direct_absorption_at_589_nm_per_μm": 0, "efficiency_of_an_ideal_solar_cell_0.5_μm_thick_by_direct_absorption_percent": 7.9}, "structure": {"cell": {"a": 4.531, "c": 49.687}, "sites": [["Pb", "6c", 0, 0, 0.4286], ["Hg", "3a", 0, 0, 0], ["I", "6c", 0, 0, 0.1335], ["I", "6c", 0, 0, 0.2763]], "relaxed_in": "r²SCAN+rVV10", "starting_structure": "a calculated one from the Alexandria database"}, "ground_state": {"method": "r²SCAN+rVV10", "program": "dft", "energy_above_hull_meV_per_atom": 57, "magnetic_order": "none"}, "notes_on_the_results": {"notes": ["Every transition is moved up by 0.27 eV, which makes the least direct gap 2.48 eV, as in HSE06. That is also its band gap.", "The transition across r²SCAN+rVV10's least direct gap, at the zone-boundary point k = (0, 0, 1.5), is weak: its Kane energy 2|p|²/m is 0.79 eV, as a mean over polarisations (0.00 across c and 2.4 along c). The first transition at that point whose mean Kane energy is 1 eV or more lies 0.91 eV higher.", "Direct absorption that is under 1 per μm, but can still matter in a thick piece, begins at the least direct gap of 2.48 eV.", "Some polarisation reaches 1 per μm at 2.56 eV, and at 3.01 eV all of them do, a spread of 0.45 eV. By axis, it is first reached at 3.01 eV across c and 2.56 eV along c.", "Up to 9 eV, the mean ε₂, smoothed by 0.1 eV, has peaks of 14 at 4.2 eV, 14 at 4.8 eV and 4.7 at 8.4 eV.", "The mean index rises by 0.2404 from 656 to 486 nm, for an Abbe number of 7.2, which doesn't count, since the crystal absorbs at or near those wavelengths.", "Sunlight (AM1.5G) offers 6.5 mA/cm² above the band gap of 2.48 eV, of which a film 500 nm thick on a mirror, with no reflection at its front, absorbs 3.9. With only the radiative loss of a perfect absorber with that gap, a film's efficiency would be 7.9%.", "Local fields would lower the index and the absorption most for light polarised perpendicular to its layers. In our tests on four layered semiconductors, that index less the one within the layers was 0.2 to 0.6 too high, so a large birefringence may be half the real one, and a small one many times too small or of the wrong sign. If p, d or f levels of Pb, Hg and I form a band edge, spin–orbit coupling mixes them, which can brighten a weak or forbidden transition, though not one that parity forbids, and can shrink the spread between polarisations.", "Spin–orbit coupling, which is left out, narrows the least direct gap by 0.78 eV, and may move the onsets by as much. The absorption at 589 nm could then be much stronger. A solar cell's efficiency could be far from this one."]}, "run_times": {"this_property": ["HSE06 single point with band energies (7 atoms, 49 k-points, bands at 3 k-points): 31 s on 16 vCPUs (Intel Xeon).", "r²SCAN+rVV10 single point with independent-particle optics (7 atoms, 100 k-points, 108 bands, k·p interpolation between the k-points): 73 s on 4 vCPUs (Intel Xeon).", "r²SCAN+rVV10 single point with independent-particle optics (7 atoms, 100 k-points, 1 k-point for the optics, 17 empty bands): 43 s on 4 vCPUs (Intel Xeon).", "Together these used 16 vCPU-minutes."]}}